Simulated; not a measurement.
{"formula": "TaFeSb", "space_group": "F-43m", "property": "spin–orbit splittings at the band edges", "method": {"name": "r²SCAN with spin–orbit coupling", "program": "dft", "known_error": "In our tests on 11 semiconductors with no atom heavier than tellurium, r²SCAN's split-off energies were typically 5% under the measured ones (in Carrier and Wei, arXiv:cond-mat/0403409), while its gaps are usually too narrow, and its spin splittings have had only one test against measurement (Sakano et al., arXiv:1205.3005)."}, "notes": ["The bands, and so the gap, were made self-consistent with spin–orbit coupling, with no atom moved.", "Coordinates of k are in the reciprocal axes of the conventional cell."], "caution": "The crystal's structure or ground state is in some doubt; see the notes after the results.", "values": {"r²SCAN_gap_without_the_coupling_eV": 1.08, "r²SCAN_gap_with_the_coupling_eV": 1.04, "valence_top_at": "near k = (0.49, 0.49, 0.49)", "conduction_bottom_at": "X", "valence_spin_splitting_meV": 7, "valence_spin_splitting_coefficient_α_eV_Å": 0.14, "conduction_spin_splitting_meV": 0, "conduction_spin_splitting_coefficient_α_eV_Å": "under 0.05"}, "measured": ["Measured: band gap 0.53 eV (room-temperature FTIR reflectance)."], "structure": {"cell": {"a": 5.914}, "sites": [["Ta", "4a", 0, 0, 0], ["Fe", "4c", 0.25, 0.25, 0.25], ["Sb", "4b", 0.5, 0.5, 0.5]], "relaxed_in": "r²SCAN", "starting_structure": "a calculated one from the Alexandria database"}, "ground_state": {"method": "r²SCAN", "program": "dft", "energy_above_hull_meV_per_atom": 0, "magnetic_order": "none"}, "notes_on_the_results": {"notes": ["Without the coupling, neither edge is a threefold level that lies clear of the other bands, so no split-off energy is given.", "Spins at the valence edge: the band's two branches lie 7.3 meV apart. The edge lies 0.026 Å⁻¹ from L, where time reversal makes them meet, and under 1 meV higher than the band there. Near L they part by 2αk, with a linear coefficient α of 0.14 eV Å along [1 1 1] and next to nothing across it. The two branches carry next to no spin.", "Spins at the conduction edge: the band's two branches lie within 1 meV of each other. Near X they have no splitting that is linear in k, or one with a coefficient under 0.05 eV Å. The fit gives about 0.032, which is too small to be resolved here.", "The remaining notes are on the crystal's structure and ground state.", "Without spin–orbit coupling, a narrow gap in r²SCAN of a compound of Sb, Te, Hg or Tl can be too wide as well as too narrow."]}, "run_times": {"this_property": ["r²SCAN+SOC single point with band energies (3 atoms, 6×6×6 k-mesh, with a search for the band edges over many further k-points): 10 s on 4 vCPUs (AMD EPYC)."]}}